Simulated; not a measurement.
{"formula": "Ra2AmMoO6", "space_group": "Fmmm", "property": "magnetic ground state among collinear orders", "method": {"name": "r²SCAN+U (U = 2.7 eV on Mo)", "program": "dft", "known_error": "On oxides and halides with a U in our tests, it told rightly whether a magnet has a net moment or is an antiferromagnet in 158 of 184, missed measured ordered moments by 0.3 μB on average, and gave an order to 10 of 11 that really have none."}, "notes": ["The moments are spins alone, and a site's is that within a sphere whose radius is about 0.4 of its atom's shortest bond. That holds only a third to three quarters of a 4d or 5d ion's spin.", "A label such as O1 counts that element's sites, in the structure's order.", "The values with spin–orbit coupling rest on a further run, with no atom moved and the spins started along c. All the others leave it out.", "Nearly all the compounds of Am and Ra from which the hull is built are copies of like elements' compounds, so a missing competing phase is likelier than usual.", "A partly filled 5f shell has several states in r²SCAN, and a calculation can end in one that is up to 0.1 eV per atom above the lowest, with another gap and another ranking of the magnetic orders. An order of the 5f electrons can distort a crystal far more here than it really does: in our tests it strained a cubic one by 3.5%. In our tests against measurement, r²SCAN bound trivalent americium too weakly, by about 0.8 eV for each Am atom, and tetravalent by 0.4. So it can make americium divalent where it really isn't.", "The moments on americium are the spins alone, without the orbital moment. In trivalent americium, the usual kind, the orbital moment cancels the spin, so americium may really have no moment.", "r²SCAN puts the filled 5f levels of americium too high and the empty ones too low, which can close a gap."], "caution": "Some of these results are doubtful; see the notes after them.", "values": {"magnetic_order": "antiferromagnetic", "kind_of_order_is_decided_in_this_method": true, "net_moment_μB_per_formula_unit": 0.0, "site_moments_μB": {"Am": [5.16, -5.16], "Mo": [0.66, -0.66], "O1": [0.05, -0.05], "O2": [0.05, -0.05]}, "with_spin_orbit": {"sizes_of_spin_moments_μB": {"Am": 4.93, "Mo": 0.69}}, "without_it_on_the_same_k_points": {"sizes_of_spin_moments_μB": {"Am": 5.15, "Mo": 0.66}}, "list_of_orders": [{"order": "spins opposed in all of the Am–Mo pairs at 4.28 Å and none at 4.31 Å", "energy_meV_per_magnetic_atom": -4.0}, {"order": "parallel spins", "energy_meV_per_magnetic_atom": 0}, {"order": "spins opposed in half of the Am–Mo pairs at 4.28 Å and 1/4 at 4.31 Å", "energy_meV_per_magnetic_atom": 11.9}, {"order": "spins opposed in all of the Am–Mo pairs at 4.28 Å and half at 4.31 Å", "energy_meV_per_magnetic_atom": 18.8}, {"order": "the ground state's order (spins opposed in none of the Am–Mo pairs at 4.28 Å and half at 4.31 Å)", "energy_meV_per_magnetic_atom": 28}, {"order": "Am opposed to Mo (spins opposed in all of the Am–Mo pairs at 4.28 Å and all at 4.31 Å) (0.5 μB on Mo)", "energy_meV_per_magnetic_atom": 38}]}, "structure": {"cell": {"a": 8.556, "b": 8.562, "c": 8.68}, "sites": [["Ra", "8f", 0.25, 0.25, 0.25], ["Am", "4a", 0, 0, 0], ["Mo", "4b", 0, 0, 0.5], ["O", "8g", 0.2747, 0, 0], ["O", "8h", 0, 0.2626, 0], ["O", "8i", 0, 0, 0.2654]], "relaxed_in": "r²SCAN+U (U = 2.7 eV on Mo)", "starting_structure": "a guess, made by putting other elements into another crystal's structure, with its cell estimated from like compounds, by learned potentials and a fit to DFT's volumes"}, "ground_state": {"method": "r²SCAN+U", "program": "dft", "energy_above_hull_meV_per_atom": 0}, "notes_on_the_results": {"notes": ["By their coarse meshes of k-points, the list's energies can be several meV off.", "The crystal's structure is within 0.1 Å of space group Fm-3m.", "The crystal's relaxation began in space group Fm-3m with 10 atoms in the primitive cell, and didn't keep that symmetry.", "One compound that might be among its lowest competing phases, Am₅Mo₃O₁₆ (structure by analogy, space group Pn-3n, with 96 atoms in its primitive cell), went uncalculated, so the energy above the hull may be too low.", "Spins are opposed in half of the Am–Mo pairs at 4.28 Å and in none at 4.34 Å. The spins form alternating (010) layers, 4.3 Å apart. In the usual cubic axes of the undistorted crystal, they are (100) layers. The pairs that O bridges at over 140° are Am–O–Mo at 4.28 Å (180°), half opposed; and Am–O–Mo at 4.34 Å (180°), all parallel.", "This is the lowest state found from nine collinear starts. The list's distances and energies, per Am or Mo atom, are from rougher runs with fewer k-points, on the structure to which parallel spins first relaxed. With the two compared states relaxed and with the full k-points, this state lies 15.1 meV per Am or Mo atom below parallel spins. The order that is lowest in the list ends 26 meV per Am or Mo atom above this one. It seems to lack the change of structure that this one has. So that difference may be no coupling of the spins, and the pattern of the opposed spins is in doubt. The list leaves out further states, from +22 up.", "This order ends lower than in the list, after a relaxation that strains the crystal by up to 1.4% and shifts atoms by up to 0.07 Å.", "Parallel spins gain 15.0 meV per Am or Mo atom by a distortion that changes the crystal's symmetry, to which an opposed order led, and the comparison allows for that. Much of that gain may come from another filling of the f orbitals, and not from the atoms' moves.", "The electrons with a U may settle in several states, and this is the lowest that a search found in this cell. The orbitals with a U have less symmetry than the starting structure, and the atoms were free to follow.", "The crystal comes out as a metal with its U, which suits insulators: a U favours moments, and an order of charges or orbitals that would open a gap can be missed.", "Spin–orbit coupling takes the ground state's density of states at the Fermi level from 0.03 to 0.06 per eV per atom."]}}